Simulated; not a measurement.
{"formula": "AgC3O5N5", "space_group": "P2_1/c", "property": "orbital make-up of the electronic states", "method": {"name": "r²SCAN, with Löwdin's projections of the states", "program": "our DFT code", "known_error": "In our tests on 61 crystals, our DFT code and VASP agreed within 0.05 eV on a centre and 1 point on a share nine times in ten, but another choice of orbitals often changes a share by 10 to 60% of itself, and typically moves a centre by 0.1 eV, or by 0.3 for an early metal's d and 0.7 for a metal's p."}, "notes": ["Our DFT code projects the states on free atoms' orbitals, made orthogonal by Löwdin's method, and our own script averages over energy, so counts and shares are approximate.", "A shell's centre is the mean energy of the middle 80% of its filled states, over all its element's atoms, and its marks are the means around their 10% and 90% points. Its count includes its share of the bonds, so a formally empty shell has one too.", "Energies are from the valence-band top, and states are counted down to −12 eV. A shell may have gaps between its marks, so its centre is a mean and needn't be a level. Weight in a distant band can pull a mark far out, and the centre too.", "The shares of the highest filled and the lowest empty state are means over any states that are degenerate with them. Those within 0.3 eV can differ, since a flatter band nearby can outweigh that state.", "The rest of the states lies in shells that aren't named, such as most elements' outer s, or in no orbital, as between the atoms. Most metals' empty p shells aren't projected on, so their neighbours' counts and shares take in part of that weight.", "The remaining notes are on the crystal's structure and ground state.", "r²SCAN puts Cu's and Ag's filled d levels too high, so such a compound's gap is typically 0.8 to 1.5 eV too narrow, and can close."], "caution": "Some of these results are doubtful; see the notes after them.", "values": {"filled_shells": {"Ag 4d": {"electrons_per_atom": 9.9, "centre_eV": -1.31, "lower_mark_eV": -2.9, "upper_mark_eV": -0.3}, "C 2p": {"electrons_per_atom": 2.2, "centre_eV": -5.85, "lower_mark_eV": -10.6, "upper_mark_eV": -1.0}, "O 2p": {"electrons_per_atom": 4.2, "centre_eV": -4.12, "lower_mark_eV": -8.6, "upper_mark_eV": -0.9}, "N 2p": {"electrons_per_atom": 2.5, "centre_eV": -5.77, "lower_mark_eV": -9.1, "upper_mark_eV": -1.7}}, "shares_within_0.3_eV_of_the_valence_band_top_percent": {"Ag 4d": 52, "O 2p": 29, "N 2p": 10, "C 2p": 5, "the rest": 5}, "shares_within_0.3_eV_of_the_conduction_band_bottom_percent": {"N 2p": 80, "O 2p": 10, "C 2p": 8, "the rest": 2}, "shares_of_the_highest_filled_state_percent": {"Ag 4d": 52, "O 2p": 31, "N 2p": 10, "C 2p": 3, "the rest": 4}, "shares_of_the_lowest_empty_state_percent": {"N 2p": 80, "O 2p": 11, "C 2p": 7, "the rest": 2}}, "structure": {"cell": {"a": 10.09, "b": 5.091, "c": 14.322, "beta": 103.53}, "sites": [["Ag", "4e", 0.1285, 0.1582, 0.1314], ["C", "4e", 0.2149, 0.5266, 0.3564], ["C", "4e", 0.3201, 0.1505, 0.8413], ["C", "4e", 0.4531, 0.2052, 0.9017], ["O", "4e", 0.0546, 0.66, 0.7954], ["O", "4e", 0.0969, 0.6635, 0.4681], ["O", "4e", 0.1786, 0.6768, 0.2042], ["O", "4e", 0.2292, 0.1791, 0.9966], ["O", "4e", 0.4241, 0.0526, 0.2781], ["N", "4e", 0.1456, 0.6885, 0.2831], ["N", "4e", 0.1771, -0.008, 0.9428], ["N", "4e", 0.3056, 0.1994, 0.2656], ["N", "4e", 0.4714, 0.5977, 0.5139], ["N", "4e", 0.4882, 0.6112, 0.1387]], "relaxed_in": "r²SCAN", "starting_structure": "a measured one from the Crystallography Open Database"}, "ground_state": {"method": "r²SCAN", "program": "our DFT code", "energy_above_hull_meV_per_atom": 906, "magnetic_order": "none"}, "notes_on_the_results": {"notes": ["What a shell has below the lowest energy that is counted, as in the 2s bands of N, O and F, is left out, so its count can be short. That limit may run through a band here, so the marks and centres of C 2p may depend on it."]}, "run_times": {"this_property": ["Our DFT code, r²SCAN single point with density of states (56 atoms, 45 k-points, 264-point k-mesh for the density of states): 2.0 min on 16 vCPUs (AMD EPYC)."]}}